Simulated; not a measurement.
{"formula": "Mn3Ta2O8", "space_group": "I4_1/a", "property": "relaxed structure and ground state", "method": {"name": "rev-vdW-DF2", "program": "VASP 6.6.1", "in_general": "The crystal is relaxed with density functional theory in VASP, a plane-wave PAW code, using rev-vdW-DF2, a nonlocal van der Waals functional, with spin. DFT starts from a learned potential's guess (PET-MAD or PET-OMat) where that lies near the starting structure, and from the starting structure too where the guess goes far. A few collinear magnetic orders are tried wherever a moment survives, and the relaxation keeps the starting symmetry unless such an order lowers it. All this is at 0 K, for perfectly ordered crystals, without zero-point energy, spin–orbit coupling or a Hubbard U. VASP gives the energies, forces and stresses, and our own optimiser moves the atoms and the cell, with the stress corrected for the finite cutoff.", "caveats": ["This functional's exchange is a GGA's, which makes a magnetic insulator's gap far too narrow, or closes it. In our test rev-vdW-DF2 gave NiCl₂ 1.0 eV, where HSE06 gave 4.2."]}, "notes": ["This functional's exchange is a GGA's, which makes a magnetic insulator's gap far too narrow, or closes it. In our test rev-vdW-DF2 gave NiCl₂ 1.0 eV, where HSE06 gave 4.2."], "values": {"volume_Å3_per_atom": 11.91, "density_g_per_cm3": 7.02, "formation_energy_eV_per_atom": -2.297, "band_gap_eV": 1.57, "least_direct_gap_eV": 1.57, "magnetic_order": "antiferromagnetic", "net_spin_moment_μB_per_formula_unit": 0.0, "largest_atomic_spin_moment_μB": 4.06}, "structure": {"origin_choice": 2, "cell": {"a": 11.241, "c": 9.804}, "sites": [["Mn", "4a", 0, 0.25, 0.125], ["Mn", "4b", 0, 0.25, 0.625], ["Mn", "16f", 0.1109, 0.0418, 0.4105], ["Ta", "16f", 0.0739, 0.0535, 0.8692], ["O", "16f", 0.0376, 0.3959, 0.0225], ["O", "16f", 0.0488, 0.3755, 0.4715], ["O", "16f", 0.07, 0.4506, 0.7553], ["O", "16f", 0.172, 0.4602, 0.252]], "relaxed_in": "rev-vdW-DF2", "starting_structure": "a measured one from the Crystallography Open Database", "before_relaxation": {"space_group": "I4_1/a", "origin_choice": 2, "cell": {"a": 11.213, "c": 9.772}, "sites": [["Mn", "4a", 0, 0.25, 0.125], ["Mn", "4b", 0, 0.25, 0.625], ["Mn", "16f", 0.1206, 0.0479, 0.4031], ["Ta", "16f", 0.0776, 0.0562, 0.8703], ["O", "16f", 0.0371, 0.3971, 0.0187], ["O", "16f", 0.0491, 0.379, 0.4598], ["O", "16f", 0.0589, 0.4478, 0.7507], ["O", "16f", 0.1828, 0.4632, 0.2421]]}}, "measured": ["Measured at 100 K: a = 11.213 Å and c = 9.772 Å (Rickert et al., Inorganic Chemistry, 2015; COD 4343261). The relaxed volume is 0.8% larger. In the measured cell, the relaxed fractional coordinates put every atom within 0.16 Å of its measured place."], "notes_on_the_results": {"notes": ["Relaxed Mn₃Ta₂O₈: space group I4_1/a, 52 atoms in the primitive cell, 11.91 Å³ per atom, 7.02 g/cm³", "Neighbours: Mn1 has 4 O at 1.97 Å [MnO₄ tetrahedron, angles 105 to 119°]. Mn2 has 8 O (4 at 2.13 and 4 at 2.71 Å). Mn3 has 6 O at 1.98 to 2.66 Å [1 more O at 2.91 Å]. Ta has 6 O at 1.93 to 2.11 Å [TaO₆ octahedron, angles 75 to 106°]. O1 has 2 Mn at 1.97 and 2.66 Å and 2 Ta at 2.04 and 2.11 Å. O2 has 1 Ta at 1.97 Å and 3 Mn (1 at 2.11, 1 at 2.13 and 1 at 2.31 Å). O3 has 1 Ta at 1.97 Å and 3 Mn (1 at 1.98, 1 at 2.03 and 1 at 2.71 Å). O4 has 2 Ta at 1.93 and 2.00 Å (152° apart) and 1 Mn at 2.57 Å. The shortest Mn–Mn distance is 3.19 Å, Ta–Ta 3.28 Å and Mn–Ta 3.33 Å.", "Formation energy: −2.297 eV per atom, from antiferromagnetic γ-Mn (space group I4/mmm, not its usual form), bcc Ta (space group Im-3m) and O₂ molecules.", "Magnetism: antiferromagnetic, with no net moment. Spins are opposed in all of the Mn3–Mn3 pairs at 3.19 Å and in all at 3.37 Å. The moments within atomic spheres, whose radii are about 0.4 of each atom's shortest bond and so grow with it, are Mn1 ±3.70, Mn2 ±4.06, Mn3 ±3.82, O1 ±0.05 μB. A doubled cell would be over our limit of 80 atoms, so spins that are one cell apart were parallel in every start.", "This is the lowest state found from eight collinear starts. On the structure relaxed from parallel spins, rougher runs with fewer k-points give the states these energies in meV per Mn, by the share of pairs that are opposed: this order (all of Mn3–Mn3 at 3.27 Å, all of Mn2–Mn3 at 3.41 Å and none of Mn1–Mn3 at 3.85 Å), −68; all of Mn3–Mn3 at 3.27 Å, all of Mn2–Mn3 at 3.41 Å and all of Mn1–Mn3 at 3.85 Å, −67; all of Mn3–Mn3 at 3.27 Å, none of Mn2–Mn3 at 3.41 Å and none of Mn1–Mn3 at 3.85 Å, −59; parallel, 0. With each relaxed and with the full k-points, this state lies 73 meV per Mn below parallel spins. The list leaves out further states, from −58 up.", "Band gap (rev-vdW-DF2): 1.57 eV, direct, at Γ. The valence bands are as high at the zone-boundary point k = (0.5, 0.5, 0.5), to within 0.01 eV. Here k is in the reciprocal axes of the conventional cell."]}, "run_times": {"this_calculation": ["The learned potential PET-OMat, first guess at the structure, which DFT may not use (52 atoms): 11 s on 4 vCPUs (Intel Xeon).", "VASP, rev-vdW-DF2 single point, 11 runs (52 atoms, spin-polarised): from 7.6 min to 33 min (both of those: 2×2×2 k-mesh, light settings) on 32 vCPUs, summing to 2.6 h.", "The learned potential PET-OMat, finite-difference Hessian to precondition DFT's relaxation, 2 runs (52 atoms): 15 to 17 s each on 4 vCPUs (AMD EPYC).", "VASP, rev-vdW-DF2 relaxation, 2 runs (52 atoms, 2×2×2 k-mesh, spin-polarised): 42 min (4 steps) and 90 min (6 steps) on 32 vCPUs (Intel Xeon).", "VASP, rev-vdW-DF2 single point with band energies (52 atoms, 32 k-points, bands at 59 k-points, spin-polarised): 1.7 h on 32 vCPUs (Intel Xeon).", "Together these used 208 vCPU-hours."]}}